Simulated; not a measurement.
{"title": "On bare β-Ga₂O₃(010), one Ga atom takes 2 HCOO", "sort": "removal by an acid", "process": "A model of a step in thermal atomic layer etching. Materials and reagents are varied systematically, so this pair needn't be a known or workable etch.", "surface": "bare β-Ga₂O₃(010). The reacting atom is one of the top Ga atoms, chosen for its low coordination. It starts with 3 O as neighbours.", "notation": "Each energy is that of its equation's right side less the left, so it's negative where energy is released. What isn't in square brackets is a gas.", "series": [{"series": "On oxides, a metal atom takes 2 HCOO", "what_changes": "the surface", "here": "bare β-Ga₂O₃(010)"}, {"series": "On bare β-Ga₂O₃(010), one Ga atom takes 2 of an anionic ligand", "what_changes": "the ligand", "here": "HCOO"}, {"series": "On bare β-Ga₂O₃(010), one Ga atom takes one HCOO after another", "what_changes": "their number", "here": 2}], "method": {"slab": "The slab was cut from the bulk crystal, with 6 planes, of which the lowest 2 are held. Its back is bare and relaxed. For this record DFT relaxed all but the 40 held atoms of the slab's 120 (Ga₄₈O₇₂), in a periodic cell of 11.59 by 12.21 Å at 104° (1.37 nm²) that is 27.5 Å high.", "dft": "Plane-wave PAW DFT in our DFT code, with a cutoff of 570 eV (around which the plane waves fade out), the Γ point alone, Gaussian smearing of 0.02 eV and a dipole correction. Each gas is one molecule in a box, at the same cutoff. Structures were converged on r²SCAN+rVV10's own forces, to 0.03 eV/Å unless a doubt says otherwise, by our optimiser, in which a learned potential only chooses the next point. Each energy is then a single point with a search for lower electronic states, magnetic ones included. The values in HSE06-D3(BJ), rev-vdW-DF2, RPBE and ωB97M-V are such single points on r²SCAN+rVV10's structures, and not those methods' own minima or saddles. RPBE has no dispersion term, so can put a state that dispersion binds, as it does a large adsorbed molecule, far too high.", "search": "Each changed surface was searched with the potential PET-MAD-S 1.6, learned from r²SCAN without spin, with D3(BJ) added, in 432 to 528 relaxations from random starts, short hot dynamics, ligands placed anew, hops of anions and hops of protons. Only forms in which every ligand is whole and bonded to the reacting atom, and no other metal atom has moved by over 1.6 Å, were counted. Those counts include a deeper search, from new starts and with more moves of anions, for the surface with 1 HCOO on its Ga atom and 1 H on its O atoms and the surface with 2 HCOO on its Ga atom and 2 H on its O atoms. For the surface with 2 HCOO on its Ga atom and 2 H on its O atoms, DFT also relaxed a form that was found from another start. Molecules' shapes and spins were searched with the learned potential OrbMol-v2. DFT relaxed the lowest one or few of each, and its own lowest is given. A lower form may exist."}, "known_errors": ["This sort missed our check against whether acetylacetone etches oxide powders continuously, a little or not at all, which tests only an order. Over 9 cases, the energy of an atom's whole removal from one flat face in r²SCAN+rVV10 put 7 of 20 like pairs (35%) in the measured order, where the mark was 75% and chance gives 50%. So these energies alone don't tell which oxides an acid etches. No other acid was tested. Split afterwards, 4 of 6 pairs of one valence were right, but only 3 of the other 14. The likely reason is that these energies lack the entropy of the gas that is used up, and so favour a metal that takes more ligands.", "A search with twice the effort and another seed led DFT to a form of one of the changed surfaces over 0.1 eV lower in 11 of 46 repeated cases (by up to 1.33 eV). Those repeats were made without any deeper search. On halides, slabs with 1.5 to 2.1 times the atoms changed 12 cases' energies by 0.076 eV on average (2.1% of their mean size), and by at most 0.22. VASP, on the same structures and where it found the same total moments, changed 26 cases' energies by 0.035 eV on average (1.3% of their mean size), and by at most 0.18. A finer k-mesh changed 24 cases' energies by 0.007 eV on average (0.2% of their mean size), and by at most 0.08.", "With two or more ligands on the atom, one search alone can miss a far lower form. ", "Molecules and crystals passed our check of the changes between like cases, against measured or tabulated enthalpies, which include the vibrations that these energies lack. r²SCAN+rVV10's mean errors, with their shares of the enthalpies' mean size, were 0.17 eV (5%) for 19 sublimations of halides, 0.10 eV (9%) for 13 gaseous dimers and adducts, 0.31 eV (33%) for 9 gas reactions that each exchange two to four F for Cl (half of it from InF₃ alone) and 0.33 eV (35%) for 4 reactions that form gaseous acetylacetonates. In the first two groups its values mostly lie above the enthalpies. On r²SCAN+rVV10's structures the four shares were 4, 8, 50 and 52% in HSE06-D3(BJ); 11, 10, 39 and 46% in rev-vdW-DF2; 43, 42, 41 and 53% in RPBE; 4, 5, 35 and 24% in ωB97M-V.", "Energies are electronic ones, extrapolated to no smearing, with no zero-point, thermal or entropy terms and no spin–orbit coupling. They hold for this slab and coverage, and the slab's size wasn't varied for this case.", "These are differences between minima. No barrier was calculated, nor any decomposition of the ligands, and each gas is the one written molecule, though some would condense or form larger ones."], "values": [{"quantity": "energy to take up the last ligand from its acid", "definition": "[the surface with 1 HCOO on its Ga atom and 1 H on its O atoms] + HCOOH → [the surface with 2 HCOO on its Ga atom and 2 H on its O atoms]", "eV": {"r²SCAN+rVV10": -3.0, "HSE06-D3(BJ)": -2.85, "rev-vdW-DF2": -2.53, "RPBE": -1.65, "ωB97M-V": -3.02}, "agreement": "The 4 methods with dispersion agree on the sign, and span 0.49 eV, or 16% of r²SCAN+rVV10's value. RPBE, without dispersion, has the same sign as r²SCAN+rVV10."}], "notes": ["In the search for the surface with 2 HCOO on its Ga atom and 2 H on its O atoms, the learned potential met a form 0.40 eV below the given one, in which a ligand was no longer bonded to the reacting atom, and which DFT didn't calculate. That form was passed over, so the state may be metastable.", "With 2 HCOO, 1 of the surface's own O has changed site. That state's energy includes this, on which the methods can differ much."], "states": {"about": "All of these are r²SCAN+rVV10's, unless a key names another method. An atom's number is its place in the cell, and a bonded neighbour is any atom within about 1.3 times the sum of the covalent radii. A slab's gap and edges are those of the whole thin slab at its k-points, surface states and underside included, so they aren't the material's own. The dipole is the whole cell's, and is positive where its positive end is on top. Numbers differ from state to state. Positions are those of the reacting atom, its ligands and their bonded neighbours, or of the atoms around a vacancy, with the vacuum along +z.", "each": [{"state": "the starting surface", "formula": "Ga₄₈O₇₂", "bonded_neighbours_Å": {"Ga104": "O111 1.73, O116 1.79, O98 1.83"}, "bonds_that_tie_it_to_the_surface_Å": {"Ga104": [1.73, 1.79, 1.83]}, "bader_charges_e": {"Ga104": 1.85}, "gap_eV": {"r²SCAN+rVV10": 1.92, "HSE06-D3(BJ)": 3.11}, "band_edges_from_the_vacuum_eV": {"r²SCAN+rVV10": {"highest_filled": -6.41, "lowest_empty": -4.48}, "HSE06-D3(BJ)": {"highest_filled": -7.19, "lowest_empty": -4.08}}, "dipole_e_Å": 0.0, "positions_Å": "O98 4.44 11.78 12.22; Ga104 4.29 10.41 13.43; O111 2.68 9.92 13.80; O116 5.84 9.57 13.76"}, {"state": "the surface with 1 HCOO on its Ga atom and 1 H on its O atoms", "formula": "Ga₄₈CH₂O₇₄", "other_starts_relaxed_by_dft_lie_higher_by_eV": [0.08, 0.14, 0.19], "bonded_neighbours_Å": {"Ga104": "O111 1.76, O116 1.85, O98 1.86, O124 1.91", "H121": "O120 1.05"}, "bonds_that_tie_it_to_the_surface_Å": {"Ga104": [1.76, 1.85, 1.86]}, "ligands'_bonds_to_metal_atoms_Å": ["HCOO: O122–Ga102 1.91, O124–Ga104 1.91"], "rise_from_its_starting_place_Å": 0.3, "bader_charges_e": {"Ga104": 1.96, "O122": -1.25, "O124": -1.26, "sum over the ligands": -0.67}, "gap_eV": {"r²SCAN+rVV10": 1.93, "HSE06-D3(BJ)": 3.11}, "dipole_e_Å": 0.37}, {"state": "the surface with 2 HCOO on its Ga atom and 2 H on its O atoms", "formula": "Ga₄₈C₂H₄O₇₆", "other_starts_relaxed_by_dft_lie_higher_by_eV": [0.13, 0.26, 0.43, 1.02, 1.08, 1.12, 1.18], "bonded_neighbours_Å": {"Ga104": "O98 1.79, O116 1.80, O129 1.88, O125 1.93", "H121": "O118 1.03", "H122": "O111 0.97"}, "bonds_that_tie_it_to_the_surface_Å": {"Ga104": [1.79, 1.8]}, "ligands'_bonds_to_metal_atoms_Å": ["HCOO: O123–Ga108 2.07, O125–Ga104 1.93", "HCOO: O127–Ga102 1.95, O129–Ga104 1.88"], "rise_from_its_starting_place_Å": 0.28, "bader_charges_e": {"Ga104": 1.97, "O123": -1.23, "O125": -1.27, "O127": -1.25, "O129": -1.24, "sum over the ligands": -1.35}, "gap_eV": {"r²SCAN+rVV10": 2.01, "HSE06-D3(BJ)": 3.2}, "band_edges_from_the_vacuum_eV": {"r²SCAN+rVV10": {"highest_filled": -5.57, "lowest_empty": -3.56}, "HSE06-D3(BJ)": {"highest_filled": -6.36, "lowest_empty": -3.16}}, "dipole_e_Å": 0.64, "positions_Å": "O98 4.37 11.84 12.24; Ga102 7.21 13.12 13.70; Ga104 4.73 10.90 13.71; Ga108 5.68 7.93 13.46; O111 -0.07 11.93 14.86; O116 6.10 9.73 13.69; O118 5.98 6.08 13.78; H121 6.99 5.96 13.96; H122 -0.62 12.67 15.16; O123 4.26 8.13 14.95; C124 3.24 8.82 14.78; O125 3.14 9.84 14.01; H126 2.33 8.55 15.33; O127 6.95 12.28 15.44; C128 5.89 11.98 16.00; O129 4.80 11.61 15.45; H130 5.86 12.01 17.10"}, {"state": "HCOOH", "formula": "CH₂O₂", "bonded_neighbours_Å": {"H1": "O2 0.97"}, "bader_charges_e": {"H1": 0.59, "O4": -1.21}}]}, "run_times": ["r²SCAN+rVV10 relaxation in our DFT code, with the learned potential PET-MAD choosing the steps, 13 runs (120 to 130 atoms): 48 to 215 s each on 16 vCPUs (AMD EPYC, AMD EPYC 9755, Intel Xeon).", "r²SCAN+rVV10 single point in our DFT code, with a search for lower electronic states, 13 runs (120 to 130 atoms): 66 to 159 s each on 16 vCPUs (AMD EPYC, AMD EPYC 9755, Intel Xeon).", "search for low forms with the learned potential PET-MAD and D3(BJ), 6 runs (122 to 130 atoms): 1,618 to 3,834 s each on 16 vCPUs (AMD EPYC, Intel Xeon).", "search for low forms with the learned potential PET-MAD and D3(BJ) (120 atoms): 2,287 s on 32 vCPUs (AMD EPYC).", "rev-vdW-DF2 single point in our DFT code, with a search for lower electronic states, 3 runs (120 to 130 atoms): 42 to 83 s each on 16 vCPUs (AMD EPYC).", "RPBE single point in our DFT code, with a search for lower electronic states, 3 runs (120 to 130 atoms): 30 to 61 s each on 16 vCPUs (AMD EPYC).", "HSE06-D3(BJ) single point in our DFT code, with a search for lower electronic states, 2 runs (120 to 125 atoms): 12 to 21 s each on one H200.", "ωB97M-V single point in our DFT code, with a search for lower electronic states, 2 runs (120 to 125 atoms): 27 to 37 s each on one H200.", "HSE06-D3(BJ) single point in our DFT code, with a search for lower electronic states (130 atoms): 18 s on one H100.", "ωB97M-V single point in our DFT code, with a search for lower electronic states (130 atoms): 46 s on one H100.", "search for a molecule's low forms with the learned potential OrbMol-v2 (5 atoms): 11 s on 8 vCPUs (AMD EPYC).", "r²SCAN+rVV10 relaxation of a molecule in our DFT code, with the learned potential OrbMol-v2 choosing the steps (5 atoms): 16 s on 16 vCPUs (AMD EPYC).", "r²SCAN+rVV10 single point of a molecule in our DFT code, with a search for lower electronic states (5 atoms): 40 s on 8 vCPUs (AMD EPYC).", "rev-vdW-DF2 single point of a molecule in our DFT code, with a search for lower electronic states (5 atoms): 21 s on 8 vCPUs (AMD EPYC).", "RPBE single point of a molecule in our DFT code, with a search for lower electronic states (5 atoms): 13 s on 8 vCPUs (AMD EPYC).", "HSE06-D3(BJ) single point of a molecule in our DFT code, with a search for lower electronic states (5 atoms): 28 s on 8 vCPUs (AMD EPYC).", "ωB97M-V single point of a molecule in our DFT code, with a search for lower electronic states (5 atoms): 72 s on 8 vCPUs (AMD EPYC)."]}